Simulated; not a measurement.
{"formula": "ScZr2Ru3", "space_group": "P-3m1", "property": "orbital make-up of the electronic states", "method": {"name": "r²SCAN, with Löwdin's projections of the states", "program": "our DFT code", "known_error": "In our tests on 61 crystals, our DFT code and VASP agreed within 0.05 eV on a centre and 1 point on a share nine times in ten, but another choice of orbitals often changes a share by 10 to 60% of itself, and typically moves a centre by 0.1 eV, or by 0.3 for an early metal's d and 0.7 for a metal's p."}, "notes": ["Our DFT code projects the states on free atoms' orbitals, made orthogonal by Löwdin's method, and our own script averages over energy, so counts and shares are approximate.", "A shell's centre is the mean energy of the middle 80% of its filled states, over all its element's atoms, and its marks are the means around their 10% and 90% points. Its count includes its share of the bonds, so a formally empty shell has one too.", "Energies are from the Fermi level, and states are counted down to −12 eV, or −17 for Sc 3d and Zr 4d. A shell may have gaps between its marks, so its centre is a mean and needn't be a level. Weight in a distant band can pull a mark far out, and the centre too.", "Densities of states are of both spins, and are converged to about 5%, except beside narrow peaks and in dips. Those at the Fermi level are averaged over about 0.1 eV, so beside a steep edge they take in its tail.", "The rest of the states lies in shells that aren't named, such as most elements' outer s, or in no orbital, as between the atoms. Most metals' empty p shells aren't projected on, so their neighbours' counts and shares take in part of that weight.", "The d shell of Sc is wide enough to take in part of the neighbours' states, so its weight in the filled states and at the Fermi level can be too high."], "values": {"filled_shells": {"Sc 3d": {"electrons_per_atom": 1.8, "centre_eV": -2.1, "lower_mark_eV": -3.7, "upper_mark_eV": -0.6}, "Zr 4d": {"electrons_per_atom": 2.9, "centre_eV": -2.54, "lower_mark_eV": -4.0, "upper_mark_eV": -0.8}, "Ru 4d": {"electrons_per_atom": 7.4, "centre_eV": -2.24, "lower_mark_eV": -3.7, "upper_mark_eV": -1.0}}, "states_at_the_fermi_level_per_eV_per_atom": 0.28, "mean_states_per_eV_per_atom_in_ranges_from_the_fermi_level": {"−1.5 to 0 eV": 1.01, "−0.3 to 0 eV": 0.34, "0 to 0.3 eV": 0.27, "0 to 1.5 eV": 0.45}, "shares_at_the_fermi_level_percent": {"Ru 4d": 34, "Zr 4d": 26, "Sc 3d": 9, "the rest": 31}, "states_at_the_fermi_level_per_eV_per_atom_of_its_element": {"Sc 3d": 0.15, "Zr 4d": 0.21, "Ru 4d": 0.19}}, "structure": {"cell": {"a": 4.58, "c": 11.212}, "sites": [["Sc", "2d", "1/3", "2/3", 0.1648], ["Zr", "1a", 0, 0, 0], ["Zr", "1b", 0, 0, 0.5], ["Zr", "2d", "1/3", "2/3", 0.6714], ["Ru", "2c", 0, 0, 0.2516], ["Ru", "2d", "1/3", "2/3", 0.4183], ["Ru", "2d", "1/3", "2/3", 0.9169]], "relaxed_in": "r²SCAN", "starting_structure": "a calculated one from the Alexandria database"}, "ground_state": {"method": "r²SCAN", "program": "our DFT code", "energy_above_hull_meV_per_atom": 0, "magnetic_order": "none"}, "notes_on_the_results": {"notes": ["Within 1.5 eV of the Fermi level the density of states, per eV and atom and averaged over about 0.1 eV, is highest (2.02) at −1.40 eV. Within 1.5 eV of the Fermi level it is lowest (0.13) at +0.70 eV."]}, "run_times": {"this_property": ["Our DFT code, r²SCAN single point with density of states (12 atoms, 324 k-points, 1,734-point k-mesh for the density of states): 25 s on 16 vCPUs (AMD EPYC)."]}}